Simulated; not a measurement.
{"formula": "HgZnS2", "space_group": "Pmn2_1", "property": "Raman spectrum", "method": {"name": "harmonic modes at Γ, from force constants, Born charges and Raman tensors by perturbation theory in r²SCAN, with Placzek's formula for a powder's areas at 532 nm and 300 K, off resonance", "program": "The DFT code, with our own scripts for the modes, their symmetries and their areas", "known_error": "In our tests on 40 insulators, half of 110 measured Raman lines were met within 1.4%, and nine in ten within 7%; the line of largest area was the one that is measured strongest in 8 of 10 crystals (whose spectra we took from memory), and no efficiency was set against a measured one."}, "notes": ["Strongest means of largest area. Widths aren't calculated, and a narrow line may stand taller.", "Only a few kinds of bond are examined in naming a mode's motion, so it may also stretch others.", "Stability away from Γ wasn't calculated.", "The values leave out spin–orbit coupling."], "caution": "Some of these results are doubtful; see the notes after them.", "structure": {"cell": {"a": 3.957, "b": 7.012, "c": 6.495}, "sites": [["Hg", "2a", 0, 0.1002, 0], ["Zn", "2a", 0, 0.4212, 0.4962], ["S", "2a", 0, 0.1066, 0.6062], ["S", "2a", 0, 0.4409, 0.1331]], "relaxed_in": "r²SCAN", "starting_structure": "a calculated one from the Alexandria database"}, "values": {"lines_allowed_by_symmetry": 21, "strongest_line_cm-1": 61, "strongest_line_percent_of_area": 25, "strongest_line_efficiency_1e-9_per_cm_per_sr": 620, "total_efficiency_1e-9_per_cm_per_sr": 2500, "lines": [{"frequency_cm-1": 20, "symmetry": "A2", "area_percent_of_strongest": null, "kinetic_energy_and_motion": "Hg 94%"}, {"frequency_cm-1": 36, "symmetry": "B1", "area_percent_of_strongest": null, "kinetic_energy_and_motion": "Zn 48%, Hg 31%, S 21%"}, {"frequency_cm-1": 37, "symmetry": "A1", "area_percent_of_strongest": null, "kinetic_energy_and_motion": "Hg 75%"}, {"frequency_cm-1": 53, "symmetry": "B2", "area_percent_of_strongest": "<1", "kinetic_energy_and_motion": "Hg 82%"}, {"frequency_cm-1": 61, "symmetry": "A1", "area_percent_of_strongest": 100, "kinetic_energy_and_motion": "Zn 50%, Hg 33%, S 18%"}, {"frequency_cm-1": 75, "symmetry": "A2", "area_percent_of_strongest": 24, "kinetic_energy_and_motion": "Zn 80%, S 19%"}, {"frequency_cm-1": 126, "symmetry": "B2", "area_percent_of_strongest": 1, "kinetic_energy_and_motion": "Hg 46%, Zn 42%"}, {"frequency_cm-1": 143, "symmetry": "A1", "area_percent_of_strongest": 22, "kinetic_energy_and_motion": "Zn 66%, Hg 20%"}, {"frequency_cm-1": 172, "symmetry": "B2", "area_percent_of_strongest": "<1", "kinetic_energy_and_motion": "Zn 90%"}, {"frequency_cm-1": 200, "symmetry": "B1", "area_percent_of_strongest": 21, "kinetic_energy_and_motion": "S 86%"}, {"frequency_cm-1": 208, "symmetry": "A1", "area_percent_of_strongest": 22, "kinetic_energy_and_motion": "S 81%"}, {"frequency_cm-1": 224, "symmetry": "A2", "area_percent_of_strongest": 3, "kinetic_energy_and_motion": "S 88%"}, {"frequency_cm-1": 236, "symmetry": "B2", "area_percent_of_strongest": 8, "kinetic_energy_and_motion": "S 71%, Zn 26%; stretches Zn–S"}, {"frequency_cm-1": 244, "symmetry": "A1", "area_percent_of_strongest": 56, "kinetic_energy_and_motion": "S 88%"}, {"frequency_cm-1": 256, "symmetry": "B1", "area_percent_of_strongest": 4, "kinetic_energy_and_motion": "S 74%, Zn 26%; stretches Zn–S"}, {"frequency_cm-1": 272, "symmetry": "A2", "area_percent_of_strongest": 27, "kinetic_energy_and_motion": "S 87%; stretches Zn–S"}, {"frequency_cm-1": 272, "symmetry": "A1", "area_percent_of_strongest": 4, "kinetic_energy_and_motion": "S 81%, Zn 19%; stretches Zn–S"}, {"frequency_cm-1": 277, "symmetry": "B2", "area_percent_of_strongest": "<1", "kinetic_energy_and_motion": "S 97%"}, {"frequency_cm-1": 312, "symmetry": "B2", "area_percent_of_strongest": "<1", "kinetic_energy_and_motion": "S 97%; stretches Zn–S"}, {"frequency_cm-1": 315, "symmetry": "A1", "area_percent_of_strongest": 92, "kinetic_energy_and_motion": "S 88%; stretches Zn–S"}, {"frequency_cm-1": 319, "symmetry": "B2", "area_percent_of_strongest": 12, "kinetic_energy_and_motion": "S 94%; stretches Zn–S"}], "optical_modes_by_where_symmetry_allows_them": {"Raman": "4A2", "Raman and infrared": "7A1 + 3B1 + 7B2"}, "mean_electronic_permittivity": 6.89}, "ground_state": {"method": "r²SCAN", "program": "dft", "energy_above_hull_meV_per_atom": 39, "magnetic_order": "none"}, "notes_on_the_results": {"notes": ["Its lines under 50 cm⁻¹ aren't counted among the strongest, in the shares or in the efficiencies. They lie close to the laser's own line, and their areas go nearly as the inverse square of an unsure frequency. As calculated, and in percent of the strongest line above 50 cm⁻¹, those areas are 458 at 20, 44 at 36 and 43 at 37 cm⁻¹.", "The line at 315 cm⁻¹ is 92% as strong as the strongest, so a small error could make them change places.", "In the vibration at 61 cm⁻¹, with the largest move of an atom taken as 0.1 Å, the first-order changes of length include −0.02 to +0.05 Å for Hg–S (2.54 to 2.56 Å long).", "For the three strongest lines above 50 cm⁻¹, the sites with at least 15% of the kinetic energy are: Zn (50%), Hg (33%) and S2 (18%) in the A1 line at 61 cm⁻¹; S1 (71%) and S2 (17%) in the A1 line at 315 cm⁻¹; S2 (78%) in the A1 line at 244 cm⁻¹. An element's sites are numbered in the structure's order.", "With a least direct gap of only 0.89 eV in r²SCAN, the Raman strengths are rough, and in our test a gap of 1.2 eV gave ZnO the wrong strongest line. They grow fast as a gap narrows, so any error in the gap shows in them, and a laser of 2.33 eV that is near the real gap, or above it, gives other strengths, by resonance.", "Polar modes are given at their transverse frequencies, with only the Raman area that is scattered within about 15 cm⁻¹ of those. Their longitudinal and oblique waves scatter at other frequencies, up to 327 cm⁻¹, and are left out of the lines, the total and the shares.", "The remaining notes are on the crystal's structure and ground state.", "Another structure of this formula, one built by analogy in space group P-4m2, lies 5 meV per atom below the crystal.", "Without spin–orbit coupling, a narrow gap in r²SCAN of a compound of Sb, Te, Hg or Tl can be too wide as well as too narrow."]}, "run_times": {"this_property": ["r²SCAN DFPT Γ-point phonons, permittivity and Born charges with their ground state (8 atoms, 128 k-points, further k-points of its own for the field's response): 47 s on 16 vCPUs (Intel Xeon).", "r²SCAN DFPT Raman tensors and χ⁽²⁾ with their ground state (8 atoms, 96 k-points, 462-point k-mesh for the density and further k-points of its own for the field's response): 3.0 min on 16 vCPUs (Intel Xeon).", "Together these used 61 vCPU-minutes."]}}